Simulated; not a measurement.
{"step": "Ni(CH2CHCH2)2* → Ni(CH2CHCH2)(CH2CHCH)* + H*", "face": "δ-Ni₂Si(100)", "about": "Part of a network of reactions for the thermal atomic layer deposition of Ni2Si on itself. The slab was cut from the crystal at rev-vdW-DF2's lattice (a = 5.016, b = 3.715, c = 7.040 Å), and is 6.9 Å thick, with its lowest 44% of atoms held and Ni outermost. In rev-vdW-DF2 it had the lowest surface energy, by only 1 to 3%, of 57 endings of 9 low-index faces that aren't polar, each in its smallest cell, at chemical potentials midway between those of the film's equilibria with its two neighbouring solids. In rev-vdW-DF2's tests of this slab with Cl, CO and an adatom, a finer k-mesh than the energies' moved an energy of adsorption by up to 0.007 eV (0.5%), a wider cell (where the site was the same) by 0.009 eV (0.7%), and more held layers by 0.07 eV (5.0%), where the percentages are of those energies' mean size. The film is taken to be this form of the crystal, though it may grow in another, or be amorphous.", "method": "Plane-wave PAW DFT in our DFT code. rev-vdW-DF2 made the structures and vibrations, from starts that learned potentials proposed, and r²SCAN+rVV10, optB88-vdW and RPBE are single points on those structures. optB88-vdW is close kin to rev-vdW-DF2, so their agreement shows little, and RPBE has no dispersion, so it binds large fragments too weakly. A star marks what is adsorbed. Each fragment is alone in its cell on a clean face, where a film that grows is crowded and rough. Energies are electronic, with no zero-point energy unless they say so. The slab is Ni48Si24, with its lowest 32 atoms held, in a cell of 1.05 nm² by 22.5 Å, with a dipole correction. Its k-mesh is 2×2 shifted for structures and 3×3 for energies, which are extrapolated from a Gaussian smearing of 0.2 eV. Each energy had a search for lower electronic states. rev-vdW-DF2's also tested for a magnet, and the other methods have spin only where it found one. Wavenumbers are with the slab held still, so by the reduced mass the stretch of a bond to one of its atoms is too low, by up to about half where that atom is much the lighter. Reactants and products are each at their lowest found, and apart, from runs that aren't among those timed here. For a metal complex that any cycle doses, a whole silane, H2, O2, O3 and N2O, that is only among the forms in which it lands from the gas. Free molecules and solids were relaxed in rev-vdW-DF2 too, in cells and meshes of their own, and each method has one cutoff for them and the slab. Atoms count as bonded within 1.22 times the sum of their covalent radii plus 0.1 Å, and hollows of different stacking aren't told apart.", "search": "The learned potential PET-MAD began 18 scans and 40 guesses with the bonds half made, and refined the lowest, which it also tried at 24 other places. Another learned potential climbed from 32 copies of the lowest tops. DFT tried 4 of the lowest paths, and a lower one may exist. Moves between sites and conformers are taken to be faster than the step. One calculator jumped between all these structures, which is the likely cause of any warning on its trajectory's energy.", "known_errors": ["Against 15 barriers of small molecules on Ru, Rh, Ir and NiAl, derived from measurements (three are those of functionals that match molecular beams, one of them RPBE), the mean absolute error was 0.41 eV (46% of the mean size) in rev-vdW-DF2, 0.50 (55%) in r²SCAN+rVV10, 0.35 (39%) in optB88-vdW and 0.16 (18%) in RPBE. On average rev-vdW-DF2 put the 7 from the gas 0.56 eV (77%) too low, the 5 splittings on the surface 0.29 eV (31%) too low and the 3 recombinations 0.28 eV (22%) too high. In rev-vdW-DF2, 29 differences between them of over 0.2 eV (0.87 on average) were 58% off, and 86% had the right sign. So rev-vdW-DF2 missed our pass mark (0.2 eV and 25%, with differences under 50% off and 85% right in sign). RPBE met it. Trends between faces are barely tested. No measured case had a halogen, a precursor or a large ligand, or was on Mo or a silicide.", "In all 26 whole reactions that were checked against tabulated enthalpies (of metal halides, carbonyls and RuO₄), all four methods put the way from the gaseous precursor to the film too far uphill, by a mean 1.6 to 1.9 eV a molecule (47% to 57% of the mean size). Their spread doesn't show this error, and how it's shared among the steps is unknown.", "A random 162 steps were searched again on PET-MAD alone, about three times as hard and from another seed. In rev-vdW-DF2 its top was over 0.1 eV lower (about 14% of a typical barrier) in 24, and that much higher in 11. Only 10 of the lower ones were converged saddles that lead to the products, and those were at most 0.5 eV lower.", "As a test of the program alone, VASP made r²SCAN+rVV10 single points on the same structures for 1099 steps of smaller fragments without spin. Its barriers differed from our DFT code's by a mean 0.004 eV (0.6% of their mean size), and by at most 0.03."], "outcome": "The top is a saddle that was converged on DFT's forces, with a negative curvature along its mode. DFT relaxations from its two sides gave the structures before and after it. Those could stop at 0.05 eV/Å, so either may be a shelf and no true minimum.", "top_above_the_reactants_eV": {"rev-vdW-DF2": 0.75, "r²SCAN+rVV10": 0.75, "optB88-vdW": 0.83, "RPBE": 0.82, "range": "0.08 eV, 10% of their mean size (0.08 eV without RPBE)"}, "top_above_the_free_molecule_eV": {"rev-vdW-DF2": -2.29, "r²SCAN+rVV10": -2.61, "optB88-vdW": -2.1, "RPBE": -0.55, "range": "2.06 eV, 109% of their mean size (0.51 eV without RPBE)", "signs": "agree"}, "reaction_energy_eV": {"rev-vdW-DF2": 0.28, "r²SCAN+rVV10": 0.25, "optB88-vdW": 0.36, "RPBE": 0.33, "range": "0.11 eV, 36% of their mean size (0.11 eV without RPBE)", "signs": "agree"}, "rates": {"about": "By transition-state theory, at kT/h over the highest in free energy of the top and the two sides, with no tunnelling, diffusion or count of equivalent paths. Where two fragments meet, a constant is per site, and is to be multiplied by both coverages. The adsorbate's atoms vibrate harmonically on a rigid slab, with imaginary modes and those under 50 cm⁻¹ raised to that, which understates the entropy of what is loosely bound.", "°C": [200, 300, 400], "forward": {"rev-vdW-DF2_zero_point_change_to_the_top_eV": -0.14, "rev-vdW-DF2_prefactor_over_the_top_at_300_°C_per_s": "5.7e+12", "log10_rate_constant_per_s": {"rev-vdW-DF2": [6.2, 7.4, 8.2], "r²SCAN+rVV10": [6.2, 7.4, 8.2], "optB88-vdW": [5.4, 6.7, 7.7], "RPBE": [5.5, 6.8, 7.7], "range": [0.8, 0.7, 0.5], "range_without_RPBE": [0.8, 0.7, 0.5]}}, "backward": {"rev-vdW-DF2_zero_point_change_to_the_top_eV": 0.01, "rev-vdW-DF2_prefactor_over_the_top_at_300_°C_per_s": "7.2e+12", "log10_rate_constant_per_s": {"rev-vdW-DF2": [7.7, 8.6, 9.3], "r²SCAN+rVV10": [7.3, 8.3, 9.0], "optB88-vdW": [7.8, 8.7, 9.4], "RPBE": [7.6, 8.5, 9.2], "range": [0.5, 0.4, 0.4], "range_without_RPBE": [0.5, 0.4, 0.4]}}, "from_the_gas": {"about": "Of an ideal gas that is trapped at every collision, and then either leaves or takes this step, on 15 sites a nm².", "collisions_per_site_and_s_at_10_Pa": [6800.0, 6200.0, 5700.0], "log10_chance_per_collision": {"rev-vdW-DF2": [0.0, 0.0, 0.0], "r²SCAN+rVV10": [0.0, 0.0, 0.0], "optB88-vdW": [0.0, 0.0, 0.0], "RPBE": [0.0, -0.1, -0.5], "range": [0.0, 0.1, 0.5], "range_without_RPBE": [0.0, 0.0, 0.0]}}}, "in_rev-vdW-DF2": {"apart": {"Ni(CH2CHCH2)2*": "Ni to 3 Ni and 2 Si; C to 1 Ni (×4); C to 2 Ni; H to 1 Ni", "Ni(CH2CHCH2)(CH2CHCH)*": "Ni to 4 Ni and 2 Si; C to 1 Ni (×3); C to 2 Ni; C to 1 Ni and 1 Si", "H*": "H to 2 Ni"}, "along_the_path": {"before": {"eV_against_the_top_on_the_structures_mesh": -0.57, "parting_C7–H9_Å": 1.15, "bonded": "Ni to 1 Ni and 2 Si; C to 1 Ni (×4); H to 1 Ni; C to 2 Ni"}, "top": {"eV_against_the_top_on_the_structures_mesh": 0.0, "parting_C7–H9_Å": 1.81, "bonded": "Ni to 2 Ni and 2 Si; C to 1 Ni (×4); H to 1 Ni; C to 2 Ni"}, "after": {"eV_against_the_top_on_the_structures_mesh": -0.27, "parting_C7–H9_Å": 2.58, "bonded": "Ni to 2 Ni and 2 Si; C to 1 Ni (×4); H to 2 Ni; C to 2 Ni"}}, "at_the_top": {"bonds_to_the_slab_Å": {"Ni1–Si(s)": [2.29, 2.32], "Ni1–Ni(s)": [2.5, 2.65], "C2–Ni(s)": [2.07], "C5–Ni(s)": [2.11], "C7–Ni(s)": [1.92], "H9–Ni(s)": [1.5], "C10–Ni(s)": [2.04, 2.34], "C13–Ni(s)": [2.36]}, "own_bonds_Å": {"C2–C5": 1.41, "Ni1–C7": 1.99, "C5–C7": 1.47, "C10–C13": 1.43, "Ni1–C15": 2.06, "C13–C15": 1.42}, "bader_charge_e": -0.57, "bader_charges_e": {"Ni1": 0.16, "C2": -0.15, "C5": -0.1, "C7": -0.24, "C10": -0.2, "C13": -0.06, "C15": -0.14}, "work_function_eV": {"clean": 4.95, "with_it": 4.18}, "d_band_centre_of_the_bonded_atoms_when_clean_eV": -1.51, "largest_move_of_a_slab_atom_Å": 0.58, "wavenumbers_cm-1": "675i 82 89 146 151 159 170 183 186 259 289 318 372 376 409 422 480 530 562 665 718 741 831 851 873 903 912 930 955 978 997 1024 1149 1187 1213 1227 1328 1356 1400 1436 1463 1822 2685 2960 2975 2991 3000 3006 3028 3059 3095", "structure_Å": "Ni1 0.00 0.00 0.66; C2 1.37 3.45 1.74; H3 2.45 3.55 1.55; H4 0.90 4.31 2.22; C5 0.84 2.18 2.01; H6 -0.03 2.15 2.68; C7 1.44 0.87 1.73; H8 1.62 0.25 2.62; H9 3.18 1.25 1.36; C10 -3.45 -1.05 1.73; H11 -3.86 -0.13 2.17; H12 -4.12 -1.93 1.92; C13 -2.07 -1.34 1.91; H14 -1.78 -2.39 1.75; C15 -1.02 -0.50 2.38; H16 -1.33 0.46 2.82; H17 -0.24 -1.02 2.95; Ni(s) 0.79 0.91 -1.52; Si(s) 1.28 -1.31 -0.71; Si(s) -1.40 1.29 -0.68; Ni(s) 2.55 0.55 0.18; Ni(s) 0.27 2.86 0.09; Ni(s) -2.85 -0.47 -0.13; Ni(s) -4.64 -2.20 0.08"}}, "run_times": ["a search for a fragment's poses with the learned potential PET-MAD (89 atoms): 1,311 s on 16 vCPUs (AMD EPYC).", "a search for a step's saddles with the learned potential PET-MAD (89 atoms): 1,072 s on 16 vCPUs (AMD EPYC).", "rev-vdW-DF2 search for a saddle and its ends in our DFT code, with the learned potential PET-MAD choosing the steps, 2 runs (89 atoms): 280 to 606 s each on 16 vCPUs (AMD EPYC).", "rev-vdW-DF2 relaxation of a slab in our DFT code (72 atoms): 23 s on 16 vCPUs (AMD EPYC).", "rev-vdW-DF2 single point on a slab in our DFT code, with a search for lower electronic states, 3 runs (72 to 89 atoms): 21 to 237 s each on 16 vCPUs (AMD EPYC).", "r²SCAN+rVV10 single point on a slab in our DFT code, with a search for lower electronic states, 2 runs (72 to 89 atoms): 89 to 365 s each on 16 vCPUs (AMD EPYC, Intel Xeon).", "optB88-vdW single point on a slab in our DFT code, with a search for lower electronic states, 2 runs (72 to 89 atoms): 32 to 191 s each on 16 vCPUs (AMD EPYC, Intel Xeon).", "RPBE single point on a slab in our DFT code, with a search for lower electronic states, 2 runs (72 to 89 atoms): 26 to 47 s each on 16 vCPUs (AMD EPYC).", "searches for saddles and their ends with a learned potential, and not DFT (89 atoms): 18 s on one shared H100.", "rev-vdW-DF2 force constants of an adsorbate by finite differences in our DFT code, 3 runs (89 atoms): 467 to 1,227 s each on 16 vCPUs (AMD EPYC, Intel Xeon)."]}